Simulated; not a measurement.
{"formula": "AgZn5Al4", "space_group": "C2/m", "property": "relaxed structure and formation energy", "method": {"name": "r²SCAN", "program": "dft", "known_error": "On alloys and other crystals with few anions or none in our tests, it missed measured formation enthalpies by 0.05 eV per atom and volumes by 1.5% on average. Its competing phases and elements may have used any of our builds. Put on one zero, their energies agreed within 0.13 meV per atom in nine of ten, but about one magnetic run in fifty ended in another state."}, "notes": ["A learned potential took the relaxation's first steps, and DFT finished it. No distortion of lower symmetry was looked for, except any that an order of spins or orbitals brings, so the crystal may be unstable against one.", "The hull is built from a list of measured and predicted phases of these elements, in the same method. Most of those were relaxed by a learned potential and then loosely by DFT, which in a few left the potential's cell as it was.", "In our tests the cohesive energies of 22 transition metals missed by 0.4 eV per atom on average, and a compound carries its elements' errors in proportion.", "The states at the Fermi level are averaged over about 0.1 eV.", "A label such as Zn1 counts that element's sites, in the structure's order.", "The formation energy is relative to fcc Ag, hcp Zn and fcc Al.", "Our list of phases has no other structure of this formula, so none was compared."], "values": {"formation_energy_eV_per_atom": 0.027, "energy_above_hull_meV_per_atom": 46, "cohesive_energy_eV_per_atom": 2.43, "band_gap_eV": 0.0, "states_at_fermi_level_per_eV_per_atom": 0.29, "unenhanced_sommerfeld_coefficient_mJ_per_K2_per_mol_of_atoms": 0.67, "density_g_per_cm3": 5.85, "volume_Å3_per_atom": 15.4, "magnetic_order": "none", "dimensions_of_bonding": 3, "is_polar": false, "nearest_neighbours_Å": {"Zn–Zn": 2.69, "Zn–Al": 2.7, "Ag–Al": 2.76}, "neighbours": {"Ag": "6 Al at 2.76 Å, 2 Ag at 2.87 Å and 4 Zn at 2.89 Å [cuboctahedron]", "Zn1": "8 Zn (4 at 2.69, 2 at 2.74 and 2 at 2.87 Å) and 4 Al at 2.83 Å [cuboctahedron]", "Zn2": "5 Al (2 at 2.70, 2 at 2.71 and 1 at 2.73 Å) and 7 Zn at 2.74 to 2.87 Å [cuboctahedron]", "Zn3": "6 Zn (2 at 2.69, 2 at 2.81 and 2 at 2.87 Å), 4 Al (1 at 2.71, 1 at 2.76 and 2 at 2.77 Å) and 2 Ag at 2.89 Å [cuboctahedron]", "Al1": "5 Zn (3 at 2.71 and 2 at 2.77 Å), 1 Ag at 2.76 Å and 6 Al (2 at 2.82, 2 at 2.87 and 2 at 2.89 Å) [cuboctahedron]", "Al2": "6 Zn at 2.70 to 2.83 Å, 2 Ag at 2.76 Å and 4 Al (2 at 2.87 and 2 at 2.89 Å) [cuboctahedron]"}, "lowest_mixture_of_other_formulas": [{"formula": "AgZn5", "space_group": "P-62m", "share_of_atoms": 0.6, "formation_energy_eV_per_atom": -0.032, "structure_is_from": "OQMD"}, {"formula": "Al", "share_of_atoms": 0.4}], "energy_above_that_mixture_meV_per_atom": 46}, "structure": {"cell": {"a": 14.505, "b": 2.865, "c": 7.858, "beta": 109.44}, "sites": [["Ag", "2a", 0, 0, 0], ["Zn", "2c", 0, 0, 0.5], ["Zn", "4i", 0.2002, 0, 0.6011], ["Zn", "4i", 0.3998, 0, 0.2062], ["Al", "4i", 0.2016, 0, 0.1002], ["Al", "4i", 0.399, 0, 0.6938]], "relaxed_in": "r²SCAN", "before_relaxation": {"source": "a calculated one from the Alexandria database", "space_group": "C2/m", "cell": {"a": 14.578, "b": 2.866, "c": 7.91, "beta": 104.31}, "sites": [["Ag", "2a", 0, 0, 0], ["Zn", "2c", 0, 0, 0.5], ["Zn", "4i", 0.2007, 0, 0.5993], ["Zn", "4i", 0.3991, 0, 0.2063], ["Al", "4i", 0.2001, 0, 0.1007], ["Al", "4i", 0.4016, 0, 0.6944]]}}, "notes_on_the_results": {"notes": ["No lower state came from starting with parallel spins."]}, "run_times": {"relaxation_and_ground_state": ["The learned potential PET-MAD, first guess at the structure, which DFT may not use (10 atoms): 10 s on 4 vCPUs (AMD EPYC).", "r²SCAN single point, 2 runs (10 atoms): 10 s (225 k-points, light settings) and 12 s (60 k-points, spin-polarised) on 4 vCPUs (AMD EPYC).", "r²SCAN single point, 3 runs (10 atoms): from 4 s to 8 s (both of those: 225 k-points, spin-polarised, light settings) on 16 vCPUs (AMD EPYC), summing to 20 s.", "r²SCAN relaxation, 2 runs (10 atoms): 12 s (300 k-points, 5 steps) and 22 s (648 k-points, 8 steps) on 16 vCPUs (AMD EPYC).", "r²SCAN single point with band energies (10 atoms, 300 k-points, bands at 377 k-points): 13 s on 16 vCPUs (AMD EPYC).", "Together these used 20 vCPU-minutes."]}}